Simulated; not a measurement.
{"formula": "RbSn2Cl5", "space_group": "I4/mcm", "property": "shifts of the vibrations at Γ with pressure", "method": {"name": "harmonic modes at Γ, from force constants by displacements in r²SCAN+rVV10, in cells with 2% less and more volume, with the shape and atoms relaxed", "program": "The DFT code, with our own scripts for the modes and their slopes", "known_error": "In our tests on 14 insulators without moments, half of 62 measured slopes, all under 10 cm⁻¹ per GPa, were met within 0.4, and nine in ten within 1.1."}, "notes": ["A Grüneisen parameter is −d ln ν/d ln V, and a slope is that times the frequency over the bulk modulus, both at zero pressure and 0 K.", "A line whose frequency is imaginary or zero is given no shift.", "Under 50 cm⁻¹ neither a Grüneisen parameter nor a slope counts as a value, since a small error in the forces can change them much.", "In our tests, two codes' Grüneisen parameters differed by up to 0.15 for lines above 170 cm⁻¹, and mostly by up to 0.4 for those from 90 to 150, and none under 90 was compared. For a line near 90 cm⁻¹ that pressure softens fast, they were −5.9 and −4.4.", "Polar modes are taken at their transverse frequencies.", "A negative frequency is an imaginary one.", "Wavevectors q are in the reciprocal axes of the conventional cell.", "The values leave out spin–orbit coupling.", "The remaining notes are on the crystal's structure and ground state.", "The gap of a halide in r²SCAN+rVV10 is typically 25 to 35% too narrow, by our tests."], "caution": "Some of these results are doubtful; see the notes after them.", "values": {"highest_mode_slope_cm-1_per_GPa": -5.1, "highest_mode_gruneisen_parameter": -0.33, "least_gruneisen_parameter_of_modes_from_50_cm-1": -0.45, "modes": [{"frequency_cm-1": -9, "symmetry": "Eu", "allowed_in": "infrared", "gruneisen_parameter": null, "slope_cm-1_per_GPa": null, "kinetic_energy_and_motion": "Sn 57%, Cl 37%; stretches Sn–Cl"}, {"frequency_cm-1": 41, "symmetry": "B1g", "allowed_in": "Raman", "gruneisen_parameter": null, "slope_cm-1_per_GPa": null, "kinetic_energy_and_motion": "Sn 99%"}, {"frequency_cm-1": 46, "symmetry": "Eg", "allowed_in": "Raman", "gruneisen_parameter": null, "slope_cm-1_per_GPa": null, "kinetic_energy_and_motion": "Sn 57%, Rb 32%"}, {"frequency_cm-1": 52, "symmetry": "B1u", "allowed_in": "neither Raman nor infrared", "gruneisen_parameter": 0.0, "slope_cm-1_per_GPa": -0.1, "kinetic_energy_and_motion": "Sn 90%"}, {"frequency_cm-1": 55, "symmetry": "Eu", "allowed_in": "infrared", "gruneisen_parameter": 2.2, "slope_cm-1_per_GPa": 7.1, "kinetic_energy_and_motion": "Sn 48%, Rb 32%, Cl 21%"}, {"frequency_cm-1": 59, "symmetry": "A2g", "allowed_in": "neither Raman nor infrared", "gruneisen_parameter": 2.0, "slope_cm-1_per_GPa": 7.2, "kinetic_energy_and_motion": "Rb 68%, Sn 17%, Cl 16%"}, {"frequency_cm-1": 61, "symmetry": "A1g", "allowed_in": "Raman", "gruneisen_parameter": 1.6, "slope_cm-1_per_GPa": 5.8, "kinetic_energy_and_motion": "Sn 74%, Cl 26%"}, {"frequency_cm-1": 64, "symmetry": "B1u", "allowed_in": "neither Raman nor infrared", "gruneisen_parameter": 2.1, "slope_cm-1_per_GPa": 8.1, "kinetic_energy_and_motion": "Cl 99%"}, {"frequency_cm-1": 73, "symmetry": "Eg", "allowed_in": "Raman", "gruneisen_parameter": 1.2, "slope_cm-1_per_GPa": 5.4, "kinetic_energy_and_motion": "Rb 53%, Sn 24%, Cl 23%"}, {"frequency_cm-1": 74, "symmetry": "A1u", "allowed_in": "neither Raman nor infrared", "gruneisen_parameter": 3.4, "slope_cm-1_per_GPa": 15.0, "kinetic_energy_and_motion": "Cl 100%"}, {"frequency_cm-1": 83, "symmetry": "A2u", "allowed_in": "infrared", "gruneisen_parameter": 2.5, "slope_cm-1_per_GPa": 12.5, "kinetic_energy_and_motion": "Rb 82%"}, {"frequency_cm-1": 90, "symmetry": "Eu", "allowed_in": "infrared", "gruneisen_parameter": 2.6, "slope_cm-1_per_GPa": 14.3, "kinetic_energy_and_motion": "Rb 43%, Cl 41%, Sn 15%"}, {"frequency_cm-1": 92, "symmetry": "B2g", "allowed_in": "Raman", "gruneisen_parameter": 1.2, "slope_cm-1_per_GPa": 6.4, "kinetic_energy_and_motion": "Sn 75%, Cl 25%"}, {"frequency_cm-1": 103, "symmetry": "A2g", "allowed_in": "neither Raman nor infrared", "gruneisen_parameter": 2.1, "slope_cm-1_per_GPa": 13.1, "kinetic_energy_and_motion": "Sn 37%, Rb 32%, Cl 31%"}, {"frequency_cm-1": 110, "symmetry": "A2u", "allowed_in": "infrared", "gruneisen_parameter": 1.9, "slope_cm-1_per_GPa": 12.8, "kinetic_energy_and_motion": "Cl 95%"}, {"frequency_cm-1": 110, "symmetry": "Eg", "allowed_in": "Raman", "gruneisen_parameter": 2.4, "slope_cm-1_per_GPa": 15.7, "kinetic_energy_and_motion": "Cl 86%"}, {"frequency_cm-1": 114, "symmetry": "Eu", "allowed_in": "infrared", "gruneisen_parameter": 0.8, "slope_cm-1_per_GPa": 5.5, "kinetic_energy_and_motion": "Cl 91%"}, {"frequency_cm-1": 118, "symmetry": "B2u", "allowed_in": "neither Raman nor infrared", "gruneisen_parameter": 1.5, "slope_cm-1_per_GPa": 10.9, "kinetic_energy_and_motion": "Cl 100%"}, {"frequency_cm-1": 120, "symmetry": "A1g", "allowed_in": "Raman", "gruneisen_parameter": 1.1, "slope_cm-1_per_GPa": 7.8, "kinetic_energy_and_motion": "Cl 82%, Sn 18%"}, {"frequency_cm-1": 121, "symmetry": "Eg", "allowed_in": "Raman", "gruneisen_parameter": 1.5, "slope_cm-1_per_GPa": 10.7, "kinetic_energy_and_motion": "Cl 98%"}, {"frequency_cm-1": 123, "symmetry": "B1g", "allowed_in": "Raman", "gruneisen_parameter": 1.3, "slope_cm-1_per_GPa": 9.8, "kinetic_energy_and_motion": "Cl 99%"}, {"frequency_cm-1": 131, "symmetry": "A2u", "allowed_in": "infrared", "gruneisen_parameter": 1.4, "slope_cm-1_per_GPa": 10.7, "kinetic_energy_and_motion": "Cl 88%"}, {"frequency_cm-1": 133, "symmetry": "B2g", "allowed_in": "Raman", "gruneisen_parameter": 1.9, "slope_cm-1_per_GPa": 15.1, "kinetic_energy_and_motion": "Cl 100%"}, {"frequency_cm-1": 138, "symmetry": "A2g", "allowed_in": "neither Raman nor infrared", "gruneisen_parameter": 0.8, "slope_cm-1_per_GPa": 6.3, "kinetic_energy_and_motion": "Cl 54%, Sn 46%"}, {"frequency_cm-1": 141, "symmetry": "Eu", "allowed_in": "infrared", "gruneisen_parameter": 1.3, "slope_cm-1_per_GPa": 11.3, "kinetic_energy_and_motion": "Cl 91%; stretches Sn–Cl"}, {"frequency_cm-1": 164, "symmetry": "A1u", "allowed_in": "neither Raman nor infrared", "gruneisen_parameter": 1.1, "slope_cm-1_per_GPa": 10.5, "kinetic_energy_and_motion": "Cl 100%"}, {"frequency_cm-1": 179, "symmetry": "Eu", "allowed_in": "infrared", "gruneisen_parameter": 0.81, "slope_cm-1_per_GPa": 8.7, "kinetic_energy_and_motion": "Cl 95%; stretches Sn–Cl"}, {"frequency_cm-1": 196, "symmetry": "B1u", "allowed_in": "neither Raman nor infrared", "gruneisen_parameter": -0.27, "slope_cm-1_per_GPa": -3.2, "kinetic_energy_and_motion": "Cl 91%; stretches Sn–Cl"}, {"frequency_cm-1": 209, "symmetry": "Eg", "allowed_in": "Raman", "gruneisen_parameter": -0.45, "slope_cm-1_per_GPa": -5.7, "kinetic_energy_and_motion": "Cl 81%, Sn 18%; stretches Sn–Cl"}, {"frequency_cm-1": 226, "symmetry": "Eu", "allowed_in": "infrared", "gruneisen_parameter": -0.27, "slope_cm-1_per_GPa": -3.6, "kinetic_energy_and_motion": "Cl 89%; stretches Sn–Cl"}, {"frequency_cm-1": 226, "symmetry": "A1g", "allowed_in": "Raman", "gruneisen_parameter": -0.19, "slope_cm-1_per_GPa": -2.6, "kinetic_energy_and_motion": "Cl 92%; stretches Sn–Cl"}, {"frequency_cm-1": 229, "symmetry": "A2u", "allowed_in": "infrared", "gruneisen_parameter": -0.37, "slope_cm-1_per_GPa": -5.1, "kinetic_energy_and_motion": "Cl 74%, Sn 26%; stretches Sn–Cl"}, {"frequency_cm-1": 256, "symmetry": "B2g", "allowed_in": "Raman", "gruneisen_parameter": -0.33, "slope_cm-1_per_GPa": -5.1, "kinetic_energy_and_motion": "Cl 75%, Sn 25%; stretches Sn–Cl"}], "bulk_modulus_GPa": 17, "percent_change_of_axes_for_1_percent_of_volume": {"a": 0.24, "c": 0.53}}, "structure": {"cell": {"a": 7.99, "c": 14.056}, "sites": [["Rb", "4a", 0, 0, 0.25], ["Sn", "8h", 0.1751, 0.6751, 0], ["Cl", "4c", 0, 0, 0], ["Cl", "16l", 0.1669, 0.6669, 0.3665]], "relaxed_in": "r²SCAN+rVV10", "starting_structure": "a calculated one from the Materials Cloud three-dimensional crystals database, as copied in the data set Massive Atomic Diversity"}, "ground_state": {"method": "r²SCAN+rVV10", "program": "dft", "energy_above_hull_meV_per_atom": 0, "magnetic_order": "none"}, "notes_on_the_results": {"notes": ["The lowest frequency is too near zero to tell whether the crystal would distort, since for such a vibration a real one under 22 cm⁻¹ can't be told from an imaginary one.", "Its harmonic spectrum, by frozen waves, has a mode of 19i cm⁻¹ at q = (1/2, 1/2, 0), so the crystal may distort at 0 K, and all of this is for the undistorted structure."]}, "run_times": {"this_property": ["r²SCAN+rVV10 relaxation in a fixed cell, 7 runs (16 atoms, 5×5×5 k-mesh): from 9 s (1 step) to 21 s (4 steps) on 16 vCPUs (AMD EPYC), summing to 1.8 min.", "r²SCAN+rVV10 finite-difference Γ-point phonons with their ground state, 3 runs (16 atoms, 3×3×3 k-mesh): 38 to 50 s each on 16 vCPUs, summing to 2.3 min.", "Together these used 65 vCPU-minutes."]}}